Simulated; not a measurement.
{"formula": "Y2RuIrGa", "space_group": "Imm2", "property": "relaxed structure and formation energy", "method": {"name": "r²SCAN", "program": "dft", "known_error": "On alloys and other crystals with few anions or none in our tests, it missed measured formation enthalpies by 0.05 eV per atom and volumes by 1.5% on average. Its competing phases and elements may have used one too. Put on one zero, their energies agreed within 0.13 meV per atom in nine of ten, but about one magnetic run in fifty ended in another state."}, "notes": ["A learned potential took the relaxation's first steps, and DFT finished it. No distortion of lower symmetry was looked for, except any that an order of spins or orbitals brings, so the crystal may be unstable against one.", "The values with spin–orbit coupling rest on a further run, with no atom moved. All the others leave it out.", "The hull is built from a list of measured and predicted phases of these elements, in the same method. Most of those were relaxed by a learned potential and then loosely by DFT, which in a few left the potential's cell as it was.", "In our tests the cohesive energies of 22 transition metals missed by 0.4 eV per atom on average, and a compound carries its elements' errors in proportion.", "The states at the Fermi level are averaged over about 0.1 eV.", "Our list of phases has no other structure of this formula, so none was compared."], "structure": {"cell": {"a": 4.057, "b": 8.454, "c": 5.833}, "sites": [["Y", "4d", 0, 0.2964, 0], ["Ru", "2a", 0, 0, 0.2679], ["Ir", "2a", 0, 0, 0.7301], ["Ga", "2b", 0, 0.5, 0.5065]], "relaxed_in": "r²SCAN", "before_relaxation": {"source": "a calculated one from the Open Quantum Materials Database", "space_group": "Imm2", "cell": {"a": 4.084, "b": 8.502, "c": 5.879}, "sites": [["Y", "4d", 0, 0.2978, 0], ["Ru", "2a", 0, 0, 0.2673], ["Ir", "2a", 0, 0, 0.7294], ["Ga", "2b", 0, 0.5, 0.5052]]}}, "values": {"formation_energy_eV_per_atom": -0.733, "energy_above_hull_meV_per_atom": 0, "cohesive_energy_eV_per_atom": 5.63, "band_gap_eV": 0.0, "states_at_fermi_level_per_eV_per_atom": 0.52, "unenhanced_sommerfeld_coefficient_mJ_per_K2_per_mol_of_atoms": 1.22, "density_g_per_cm3": 8.98, "volume_Å3_per_atom": 20.01, "magnetic_order": "none", "formation_energy_with_spin_orbit_eV_per_atom": -0.728, "band_gap_with_spin_orbit_eV": 0.0, "states_at_fermi_level_with_spin_orbit_per_eV_per_atom": 0.52, "dimensions_of_bonding": 3, "is_polar": true, "nearest_neighbours_Å": {"Ru–Ga": 2.54, "Ir–Ga": 2.59, "Y–Ru": 2.95}, "neighbours": {"Y": "3 Ru (1 at 2.95 and 2 at 2.99 Å), 3 Ir (1 at 2.96 and 2 at 2.98 Å), 4 Ga (2 at 3.22, 1 at 3.35 and 1 at 3.42 Å) and 5 Y (1 at 3.44 and 4 at 3.64 Å)", "Ru": "2 Ga at 2.54 Å, 2 Ir at 2.70 and 3.14 Å and 6 Y (2 at 2.95 and 4 at 2.99 Å)", "Ir": "2 Ga at 2.59 Å, 2 Ru at 2.70 and 3.14 Å and 6 Y (2 at 2.96 and 4 at 2.98 Å)", "Ga": "2 Ru at 2.54 Å, 2 Ir at 2.59 Å and 8 Y (4 at 3.22, 2 at 3.35 and 2 at 3.42 Å) [distorted icosahedron]"}, "lowest_mixture_of_other_formulas": [{"formula": "Y3Ir2Ga2", "space_group": "Pbcm", "share_of_atoms": 0.7, "formation_energy_eV_per_atom": -0.908, "structure_is_from": "Alexandria"}, {"formula": "YRu2", "space_group": "P6_3/mmc", "share_of_atoms": 0.3, "formation_energy_eV_per_atom": -0.314, "structure_is_from": "the Materials Project"}], "energy_above_that_mixture_meV_per_atom": -3}, "notes_on_the_results": {"notes": ["The formation energy is relative to hcp Y (ferromagnetic in r²SCAN, unlike the real metal; the moments lower it by about 40 meV per atom), hcp Ru, fcc Ir and α-Ga.", "No lower state came from starting with parallel or opposed spins."]}, "run_times": {"relaxation_and_ground_state": ["The learned potential PET-MAD, first guess at the structure, which DFT may not use (5 atoms): 13 s on 4 vCPUs (Intel Xeon).", "r²SCAN single point, 7 runs: from 11 s (5 atoms, 360 k-points, light settings) to 47 s (10 atoms, 180 k-points, spin-polarised, light settings) on 4 vCPUs (AMD EPYC), summing to 2.6 min.", "r²SCAN single point, 3 runs (10 atoms, 180 k-points, spin-polarised, light settings): 16 to 23 s each on 16 vCPUs (AMD EPYC), summing to 58 s.", "r²SCAN relaxation (5 atoms, 576 k-points, 7 steps): 16 s on 16 vCPUs (AMD EPYC).", "r²SCAN single point with band energies (5 atoms, 576 k-points, bands at 331 k-points): 36 s on 4 vCPUs (AMD EPYC).", "r²SCAN single point with density of states (5 atoms, 256 k-points, 2,048-point k-mesh for the density of states): 14 s on 4 vCPUs (AMD EPYC).", "r²SCAN+SOC single point with density of states (5 atoms, 256 k-points, 2,048-point k-mesh for the density of states): 26 s on 16 vCPUs (AMD EPYC).", "Together these used 41 vCPU-minutes."]}}